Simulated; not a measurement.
{"reaction": "[CrO₂(OH)₂] + C₂H₂O₄ ⇌ [CrO₂(C₂O₄)(H₂O)₂]", "what": "Exchange of hydroxide, oxide or water for C₂H₂O₄, to give Cr(VI) with 1 × oxalate, at a net charge of 0", "ligand": {"name": "oxalate", "as_a_neutral_molecule": "C₂H₂O₄", "SMILES_without_its_movable_protons,_and_with_its_donors_numbered": "[O-:1]C(=[O:2])C([O-:3])=[O:4]"}, "about": "An equilibrium in water at 25 °C and infinite dilution, of the sort that decides what wet etches, cleans and polishes dissolve and keep in solution. A complex here has one central atom, and is given in its lowest form found, with whatever number of bound waters that has. Ions and ligands are crossed to fill series, so many of these species would really precipitate, polymerise or react further, or form too slowly to be seen, and none of that is considered.", "series": ["Exchange of hydroxide, oxide or water for C₂H₂O₄, to give M(VI) with 1 × oxalate, at a net charge of 0", "Exchange of hydroxide, oxide or water for L, with a charge of 0, to give Cr(VI) with 1 × L, at a net charge of 0", "Exchange of hydroxide, oxide or water for C₂H₂O₄, to give Cr(VI) with n × oxalate, at a net charge of 0", "Exchange of hydroxide, oxide or water for C₂H₂O₄, to give Cr(VI) with 1 × oxalate, at a net charge of q"], "method": {"solvent": "There are two models of the water, both inside a continuum. The fuller one gives each solute 12 explicit outer waters, beyond any that are bound to its centre. The other has no outer waters. The continuum has no hydrogen bonds, and hydrates small or highly charged ions too weakly, so without outer waters a reaction that neutralises charge is often too favourable by many powers of ten.", "structures": "The learned potential OrbMol-v2, with a cheap continuum and corrections from DFT, searched the number of bound waters, the donors, the protons' places, the shape and the conformation. The lowest forms were then relaxed in B3LYP-D4 by PySCF, in C-PCM water with SMD's radii, with def2-SVP on H to F, def2-TZVP on heavier atoms (less the main groups' f functions), and diffuse functions on N, chalcogens and halogens. They were ranked by their free energy in ωB97M-V, the main method, less 8 kJ/mol for each bound water, which is our estimate of its gain from outer waters. The lowest was given outer waters, as were any close second and any likely form with one or two more bound waters, which may last only among outer ones. The lowest of those was then taken, by that method and the potential's vibrations, or by DFT's own where those were in doubt. It's used in every method. The model with no outer waters uses the form from which that cluster was begun, which needn't be its own lowest. Except under its clusters, a species is described below as it is with no outer waters.", "outer_waters": "The learned potential searched about 250 arrangements of the outer waters on that form, and B3LYP-D4 relaxed the whole of the likeliest cluster in which the solute keeps its protons and ligands. Its vibrations are from one-sided differences of DFT's forces, less the potential's estimate of their anharmonic error. A solute X has the chemical potential of X(H₂O)₁₂, less that of (H₂O)₁₂ at a twelfth of the liquid's concentration. One minimum so stands for the liquid's many arrangements. Bound waters may come off as it relaxes, which leaves more than 12 outer ones, and those further ones are subtracted at water's own chemical potential. The solute's conformation isn't searched again among the waters, so it may keep an inner hydrogen bond that they would really open. A free ligand, or an ion with only water's ligands, usually has the mean of two or three independent searches. Any CCSD(T) value with outer waters is ωB97M-V's, plus what CCSD(T) changes in the reaction without them, in which each proton is for this counted as H₃O⁺ less H₂O. There is none if a species has another form among the waters.", "free_energies": "All methods share the terms for nuclear motion: a rigid rotor with B3LYP-D4's unscaled harmonic vibrations, from differences of its forces, with Grimme's free-rotor entropy for modes under about 100 cm⁻¹. Small imaginary wavenumbers, which waters' nearly free turns often give, count as real. The terms include the spin's multiplicity and the symmetry number, which for a complex and its clusters is that of its donors on the nearest ideal polyhedron, halved if it's chiral and its ligand isn't. A linear complex has the whole molecule's, if that is larger. Other forms, conformers and orbital degeneracy aren't counted. Solutes are at 1 mol/L, and water is the pure liquid.", "stand_ins": "So it searched again, with a closed-shell element standing in for the centre, for the outer waters of [CrO₂(OH)₂], and for the outer waters of [CrO₂(C₂O₄)(H₂O)]. DFT relaxed both results with the real element, and the second was taken if it was clearly lower or a new form.", "energies": "Final energies are single points by PySCF, in the def2-TZVPD basis with density fitting, in SMD's continuum of water at 25 °C, with SMD18's radii for Br and I and at least 2 Å for each metal. Elements past Kr have def2's scalar-relativistic core potentials, and there is no other relativity, no spin–orbit coupling and no counterpoise correction. The second continuum is C-PCM, with 1.2 times the van der Waals radii (1.32 Å for H, and at least 2.4 Å for metals) and no surface tensions. The values in a vacuum are on the same structures. There most ions with two or more negative charges don't bind their last electrons, which only the basis holds in. CCSD(T) is a composite estimate of its basis limit in a vacuum, with ωB97M-V's solvation energy added: Hartree–Fock in quadruple zeta, MP2's correlation extrapolated from triple and quadruple zeta (both by PySCF), and Psi4's DLPNO-CCSD(T) less its local MP2 in triple zeta, with its normal cut-offs, but for a tight one on pairs and looser ones on triples. The bases are jun-cc-pV(n+d)Z for H, B to F and Al to Cl, cc-pwCVnZ for the d block, and aug-cc-pwCVnZ less its highest diffuse shell for the heavier p block, with core potentials from Cu on. The d block's outer cores and the heavier p block's d shells are correlated, and other cores are frozen. On 14 small reactions of ours, the local approximation was 0.014 eV (0.6% of their mean size) from canonical CCSD(T) on average, and at most 0.04 eV (3%), and bound every complex a little too weakly. The local approximation can err more for a metal's oxo ions than for other species. On seven such reactions it was within 0.04 eV of canonical CCSD(T) for four, and off by 1.0, 2.2 and 2.3 powers of ten for the rest, the last being for HMnO₄'s pKa with no outer waters, which it puts at −2.0 against the canonical −4.3 (about 50% off).", "water": "With outer waters, a water molecule's chemical potential is the step from (H₂O)₁₂ to (H₂O)₁₃, by the means of about 16 searches of each. Without them, it's that of one molecule in the continuum, at 55.34 mol/L.", "properties": "Charges, spins and Wiberg's bond orders are of ωB97M-V's orbitals in SMD, in intrinsic atomic orbitals that are built on the free atoms' Hartree–Fock orbitals. The frontier levels are that calculation's too, where the lowest empty one is often a diffuse state, and the dipole is about the centre of mass.", "tests": "Of 464 species that were searched again with twice the starts, 13 came out over 14 kJ/mol lower with outer waters, which is 2.5 powers of ten in a constant, and 13 as much higher. The largest fall was 25 kJ/mol. Of 925 searches of outer waters on ions that had several, 1 ended over 25 kJ/mol above their middle one, or the lower of two. Such a stray is left out, but wouldn't be noticed in a complex with a ligand, which nearly always has only one. In 189 reactions with no outer waters, ωB97M-V/def2-QZVPPD was 2.9 kJ/mol from the main method on average (4.2% of their free energies' mean size). In 189 reactions with no outer waters, ωB97M-V by Psi4 was 0.9 kJ/mol from the main method on average (1.3% of their free energies' mean size).", "runs": "The runs below include those on rival forms, whose warnings needn't apply to the forms that are used."}, "doubts": ["Some of these results are doubtful; see the notes after them."], "results": [{"model": "with 12 outer waters", "equation": "[CrO₂(OH)₂] + C₂H₂O₄ ⇌ [CrO₂(C₂O₄)(H₂O)₂]", "known_error": "We found too few measured constants of this sort to check it. As a rough guide, this is the check of our binding constants. Against 553 binding constants that were measured, or follow from measured constants, ωB97M-V's values with 12 outer waters were 2.5 powers of ten off on average (50% of their mean size), with a mean error of +1.8.", "scatter": "Independent searches of one solute's outer waters scatter by about 6 kJ/mol, which here is a standard deviation of about 1.4 in the value.", "log₁₀ K of exchange": {"ωB97M-V": -4.0, "PBE0-D3(BJ)": -6.6, "r²SCAN-D4": -4.4}, "agreement": "The 3 methods agree in sign, and span 2.6, or 65% of ωB97M-V's value. They share the structures and the model of the water, whose errors aren't in that spread."}, {"model": "with no outer waters", "equation": "[CrO₂(OH)₂] + C₂H₂O₄ ⇌ [CrO₂(C₂O₄)(H₂O)] + H₂O", "known_error": "We found too few measured constants of this sort to check it. As a rough guide, this is the check of our binding constants. Against 553 binding constants that were measured, or follow from measured constants, ωB97M-V's values with no outer waters were 9.3 powers of ten off on average (185% of their mean size), with a mean error of +9.3.", "log₁₀ K of exchange": {"ωB97M-V": -4.8, "PBE0-D3(BJ)": -5.2, "r²SCAN-D4": -3.8, "LC-ωPBE-D3(BJ)": -4.4}, "in_another_continuum": {"ωB97M-V in C-PCM": -5.8}}], "free_energy's_parts_kJ_per_mol": {"ωB97M-V energy in a vacuum": 46.9, "ωB97M-V SMD solvation": -39.7, "B3LYP-D4 nuclear motion, with spin and symmetry": 20.2, "total with no outer waters": 27.5, "ωB97M-V change to the model with outer waters": -4.5, "total with 12 outer waters": 23.0}, "species": [{"species": "[CrO₂(OH)₂]", "spin": "singlet", "coordination_number": 4, "shape": "tetrahedral", "bonds_to_the_centre": [{"donor": "O", "B3LYP-D4_lengths_Å": [1.563, 1.567], "ωB97M-V_bond_orders": [1.8, 1.78]}, {"donor": "OH", "B3LYP-D4_lengths_Å": [1.745, 1.745], "ωB97M-V_bond_orders": [0.86, 0.86]}], "ωB97M-V_charges_e": {"Cr": 1.5, "OH, on average": -0.29, "O, on average": -0.46}, "most_positive_proton": {"on": "O", "ωB97M-V_charge_e": 0.434, "B3LYP-D4_bond_length_Å": 0.977}, "ωB97M-V_levels_eV": {"highest filled": -11.631, "lowest empty": -1.457}, "ωB97M-V_dipole_D": 4.9, "ωB97M-V_SMD_solvation_energy_kJ_per_mol": -52.8, "CCSD_T1_diagnostic": 0.0364, "B3LYP-D4_zero_point_energy_kJ_per_mol": 88.1, "symmetry_number": 2, "searched": {"relaxations by the learned potential": 264, "constitutions ranked by DFT": 10, "forms that DFT began to relax": 7}, "its_clusters_with_outer_waters": [{"hydrogen_bonds_given_to_the_outer_waters": 2, "hydrogen_bonds_taken_from_them": 3, "ωB97M-V_charge_on_them_e": 0.17, "B3LYP-D4_bonds_to_the_centre_Å": {"O": [1.57, 1.574], "OH": [1.712, 1.745]}, "ωB97M-V_chemical_potential_less_that_with_no_outer_waters_kJ_per_mol": 12.2}, {"hydrogen_bonds_given_to_the_outer_waters": 2, "hydrogen_bonds_taken_from_them": 3, "ωB97M-V_charge_on_them_e": 0.18, "B3LYP-D4_bonds_to_the_centre_Å": {"O": [1.571, 1.579], "OH": [1.722, 1.729]}, "ωB97M-V_chemical_potential_less_that_with_no_outer_waters_kJ_per_mol": 8.1}]}, {"species": "C₂H₂O₄", "spin": "singlet", "the_ligands'_movable_protons_are_on": {"carboxyl O": 2}, "most_positive_proton": {"on": "O", "ωB97M-V_charge_e": 0.444, "B3LYP-D4_bond_length_Å": 0.978}, "ωB97M-V_most_negative_donor's_charge_e": -0.55, "ωB97M-V_levels_eV": {"highest filled": -10.83, "lowest empty": 0.26}, "ωB97M-V_dipole_D": 4.28, "ωB97M-V_SMD_solvation_energy_kJ_per_mol": -45.9, "CCSD_T1_diagnostic": 0.0162, "B3LYP-D4_zero_point_energy_kJ_per_mol": 126.8, "symmetry_number": 1, "searched": {"relaxations by the learned potential": 176, "constitutions ranked by DFT": 1, "forms that DFT began to relax": 4}, "its_clusters_with_outer_waters": [{"hydrogen_bonds_given_to_the_outer_waters": 2, "hydrogen_bonds_taken_from_them": 3, "ωB97M-V_charge_on_them_e": 0.19, "ωB97M-V_chemical_potential_less_that_with_no_outer_waters_kJ_per_mol": -1.9}, {"hydrogen_bonds_given_to_the_outer_waters": 2, "hydrogen_bonds_taken_from_them": 2, "ωB97M-V_charge_on_them_e": 0.16, "ωB97M-V_chemical_potential_less_that_with_no_outer_waters_kJ_per_mol": -6.9}, {"hydrogen_bonds_given_to_the_outer_waters": 2, "hydrogen_bonds_taken_from_them": 4, "ωB97M-V_charge_on_them_e": 0.23, "ωB97M-V_chemical_potential_less_that_with_no_outer_waters_kJ_per_mol": -8.8}]}, {"species": "[CrO₂(C₂O₄)(H₂O)]", "spin": "singlet", "coordination_number": 5, "shape": "distorted trigonal bipyramidal", "opposite_each_other": ["H₂O and carboxyl O of C₂O₄"], "bonds_to_the_centre": [{"donor": "carboxyl O of C₂O₄", "B3LYP-D4_lengths_Å": [1.878, 1.897], "ωB97M-V_bond_orders": [0.57, 0.5]}, {"donor": "O", "B3LYP-D4_lengths_Å": [1.555, 1.558], "ωB97M-V_bond_orders": [1.94, 1.93]}, {"donor": "H₂O", "B3LYP-D4_lengths_Å": [2.035], "ωB97M-V_bond_orders": [0.33]}], "ωB97M-V_charges_e": {"Cr": 1.48, "C₂O₄": -1.07, "O, on average": -0.33, "H₂O": 0.25}, "most_positive_proton": {"on": "O", "ωB97M-V_charge_e": 0.46, "B3LYP-D4_bond_length_Å": 0.976}, "ωB97M-V_levels_eV": {"highest filled": -10.669, "lowest empty": -2.542}, "ωB97M-V_dipole_D": 13.35, "ωB97M-V_SMD_solvation_energy_kJ_per_mol": -107.6, "CCSD_T1_diagnostic": 0.0305, "B3LYP-D4_zero_point_energy_kJ_per_mol": 157.4, "symmetry_number": 1, "searched": {"relaxations by the learned potential": 220, "constitutions ranked by DFT": 17, "forms that DFT began to relax": 9}, "other_forms": [{"form": "[CrO₂(C₂HO₄)(OH)]", "spin": "singlet", "shape": "tetrahedral", "donors": {"carboxyl O of C₂HO₄": 1, "O": 2, "OH": 1}, "the_ligands'_movable_protons_are_on": {"carboxyl O": 1}, "free_energy_above_it_with_no_outer_waters_kJ_per_mol": {"ωB97M-V": 0.4, "PBE0-D3(BJ)": -0.6, "r²SCAN-D4": 4.2, "LC-ωPBE-D3(BJ)": 2.1}}, {"form": "[CrO₂(C₂HO₄)(OH)(H₂O)]", "spin": "singlet", "shape": "octahedral", "donors": {"carboxyl O of C₂HO₄": 2, "O": 2, "OH": 1, "H₂O": 1}, "the_ligands'_movable_protons_are_on": {"carboxyl O": 1}, "free_energy_above_it_with_no_outer_waters_kJ_per_mol": {"ωB97M-V": 19.1, "PBE0-D3(BJ)": 23.7, "r²SCAN-D4": 16.4, "LC-ωPBE-D3(BJ)": 24.3}}], "B3LYP-D4_harmonic_wavenumbers_cm⁻¹": "68 94 144 174 225 264 278 296 301 332 365 426 464 478 596 608 640 780 828 832 894 1056 1070 1193 1301 1590 1770 1797 3687 3762", "B3LYP-D4_atoms_Å": "Cr 0.000 0.000 0.000; O -0.455 1.113 1.467; C 0.303 1.103 2.539; O 0.138 1.767 3.532; C 1.469 0.098 2.352; O 1.382 -0.478 1.177; O 2.323 -0.110 3.180; O -0.581 -1.414 -0.301; O 0.839 0.517 -1.203; O -1.733 0.874 -0.611; H -1.948 0.717 -1.550; H -1.735 1.841 -0.482", "forms_compared_with_outer_waters": {"about": "Each is from its own search, and as DFT left it. Their free energies are by ωB97M-V and the learned potential's vibrations, and are unsure by about 10 kJ/mol. ", "forms": [{"form": "[CrO₂(C₂O₄)(H₂O)₂]", "spin": "singlet", "shape": "octahedral", "donors": {"carboxyl O of C₂O₄": 2, "O": 2, "H₂O": 2}, "free_energy_kJ_per_mol": 0}, {"form": "[CrO₂(C₂HO₄)(OH)(H₂O)]", "spin": "singlet", "shape": "octahedral", "donors": {"carboxyl O of C₂HO₄": 2, "O": 2, "OH": 1, "H₂O": 1}, "the_ligands'_movable_protons_are_on": {"carboxyl O": 1}, "free_energy_kJ_per_mol": 18}]}, "its_clusters_with_outer_waters": [{"its_form_in_this_cluster": {"form": "[CrO₂(C₂O₄)(H₂O)₂]", "spin": "singlet", "shape": "octahedral", "donors": {"carboxyl O of C₂O₄": 2, "O": 2, "H₂O": 2}}, "hydrogen_bonds_given_to_the_outer_waters": 4, "hydrogen_bonds_taken_from_them": 4, "ωB97M-V_charge_on_them_e": 0.25, "B3LYP-D4_bonds_to_the_centre_Å": {"carboxyl O of C₂O₄": [1.922, 2.028], "O": [1.557, 1.569], "H₂O": [1.915, 2.366]}, "ωB97M-V_chemical_potential_less_that_with_no_outer_waters_kJ_per_mol": -9.2}], "the_first_cluster's_B3LYP-D4_atoms_Å": "Cr 0.000 0.000 0.000; O -0.820 1.711 0.716; C -0.158 2.352 1.603; O -0.498 3.393 2.157; C 1.179 1.649 1.937; O 1.349 0.560 1.249; O 1.971 2.072 2.763; O 0.409 -1.515 -0.020; O 0.621 0.636 -1.278; O -1.793 -0.241 -0.629; H -2.113 -1.211 -0.693; H -2.561 0.373 -0.303; O -0.993 -0.703 2.029; H -1.643 -0.114 2.494; H -0.282 -0.912 2.695; O -3.774 1.210 0.015; H -4.483 0.653 0.372; H -3.611 1.904 0.706; O -3.313 3.040 1.969; H -2.408 3.414 1.991; H -3.936 3.757 2.237; O -0.669 -2.871 -2.982; H -1.298 -2.957 -2.231; H -0.926 -3.565 -3.607; O -1.741 -3.276 1.660; H -1.567 -2.315 1.850; H -2.430 -3.550 2.284; O -2.769 0.784 3.434; H -3.583 0.285 3.600; H -3.057 1.602 2.961; O 0.845 -3.995 2.422; H -0.093 -3.877 2.144; H 0.846 -4.785 2.982; O 3.322 -0.217 3.757; H 3.008 0.656 3.440; H 3.659 -0.052 4.651; O -5.072 5.017 2.710; H -5.759 5.166 2.041; H -5.563 4.796 3.518; O 0.866 -1.557 3.776; H 0.987 -2.441 3.360; H 1.751 -1.126 3.764; O -1.481 -0.246 -3.600; H -1.165 -1.171 -3.495; H -1.658 0.025 -2.682; O -2.458 -2.706 -0.846; H -2.277 -3.064 0.066; H -3.400 -2.855 -1.021"}], "notes_on_the_results": {"doubts": ["[CrO₂(OH)₂]: CCSD's T1 diagnostic is large, at 0.036, so CCSD(T) is less sure than usual.", "[CrO₂(OH)₂]: Other clusters with outer waters were dropped as DFT relaxed them (in 6 attempts, a hydroxide or hydronium ion split off), so any that lasted may be untypical.", "[CrO₂(C₂O₄)(H₂O)]: CCSD's T1 diagnostic is large, at 0.031, so CCSD(T) is less sure than usual."]}, "run_times": ["a search by a learned potential (OrbMol-v2, with a cheap continuum), with single points by B3LYP-D4 in C-PCM water in PySCF, 3 runs (3 to 13 atoms): 18 to 126 s each on 8 vCPUs (AMD EPYC).", "relaxation of the likeliest forms by B3LYP-D4 in C-PCM water, in PySCF, 4 runs (3 to 10 atoms): 17 to 197 s each on 4 vCPUs (AMD EPYC).", "a search by a learned potential (OrbMol-v2, with a cheap continuum), with single points and forces by B3LYP-D4 in C-PCM water in PySCF (13 atoms): 96 s on 8 vCPUs (Intel Xeon).", "vibrations by B3LYP-D4 in C-PCM water, in PySCF, 3 runs (3 to 8 atoms): 5 to 105 s each on 4 vCPUs (AMD EPYC).", "def2-TZVPD single points in PySCF, in four functionals in SMD water, and in ωB97M-V also in C-PCM and a vacuum, 11 runs (3 to 15 atoms): 11 to 948 s each on 4 vCPUs (AMD EPYC, Intel Xeon).", "a search for forms with more bound waters by a learned potential (OrbMol-v2, with a cheap continuum), with single points by B3LYP-D4 in C-PCM water in PySCF (10 atoms): 20 s on 8 vCPUs (AMD EPYC).", "a search of outer waters by a learned potential (OrbMol-v2, with a cheap continuum), 9 runs (43 to 51 atoms): 416 to 1,021 s each on 32 vCPUs (AMD EPYC, Intel Xeon).", "relaxation with outer waters by B3LYP-D4 in C-PCM water, in PySCF, 15 runs (43 to 51 atoms): 292 to 3,322 s each on 16 vCPUs (AMD EPYC, Intel Xeon).", "a search of outer waters by a learned potential (OrbMol-v2, with a cheap continuum), with a closed-shell stand-in for the centre, 6 runs (43 to 51 atoms): 817 to 1,322 s each on 32 vCPUs (AMD EPYC).", "vibrations with outer waters by B3LYP-D4 in C-PCM water, in PySCF, 7 runs (43 to 48 atoms): 1,257 to 3,283 s each on 32 vCPUs (AMD EPYC, Intel Xeon).", "def2-TZVPD single points in PySCF, in three functionals in SMD water, 6 runs (43 to 48 atoms): 649 to 1,620 s each on 16 vCPUs (AMD EPYC, Intel Xeon).", "a search by a learned potential (OrbMol-v2, with a cheap continuum), with single points and forces by B3LYP-D4 in C-PCM water in PySCF (18 atoms): 280 s on 16 vCPUs (AMD EPYC).", "relaxation of the likeliest forms by B3LYP-D4 in C-PCM water, in PySCF (15 atoms): 391 s on 8 vCPUs (AMD EPYC).", "vibrations by B3LYP-D4 in C-PCM water, in PySCF, 3 runs (12 to 15 atoms): 153 to 222 s each on 16 vCPUs (AMD EPYC, Intel Xeon).", "def2-TZVPD single points in PySCF, in three functionals in SMD water (51 atoms): 1,215 s on 32 vCPUs (AMD EPYC)."]}